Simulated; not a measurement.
{"formula": "MoFe2P12", "space_group": "Pbcn", "property": "orbital make-up of the electronic states", "method": {"name": "r²SCAN, with Löwdin's projections of the states", "program": "our DFT code", "known_error": "In our tests on 61 crystals, our DFT code and VASP agreed within 0.05 eV on a centre and 1 point on a share nine times in ten, but another choice of orbitals often changes a share by 10 to 60% of itself, and typically moves a centre by 0.1 eV, or by 0.3 for an early metal's d and 0.7 for a metal's p."}, "notes": ["Our DFT code projects the states on free atoms' orbitals, made orthogonal by Löwdin's method, and our own script averages over energy, so counts and shares are approximate.", "A shell's centre is the mean energy of the middle 80% of its filled states, over all its element's atoms, and its marks are the means around their 10% and 90% points. Its count includes its share of the bonds, so a formally empty shell has one too.", "Energies are from the valence-band top, and states are counted down to −12 eV, or −17 for Mo 4d and P 3p. A shell may have gaps between its marks, so its centre is a mean and needn't be a level. Weight in a distant band can pull a mark far out, and the centre too.", "The shares of the highest filled and the lowest empty state are means over any states that are degenerate with them. Those within 0.3 eV can differ, since a flatter band nearby can outweigh that state.", "The rest of the states lies in shells that aren't named, such as most elements' outer s, or in no orbital, as between the atoms. Most metals' empty p shells aren't projected on, so their neighbours' counts and shares take in part of that weight.", "The remaining notes are on the crystal's structure and ground state.", "r²SCAN puts the magnetic metals Cr, Fe and Co too low in energy beside many of their compounds, so one that has been made can seem unstable, most of all where that element is among its competing phases."], "caution": "The crystal's structure or ground state is in some doubt; see the notes after the results.", "values": {"filled_shells": {"Mo 4d": {"electrons_per_atom": 5.5, "centre_eV": -2.72, "lower_mark_eV": -7.3, "upper_mark_eV": -0.5}, "Fe 3d": {"electrons_per_atom": 7.1, "centre_eV": -1.77, "lower_mark_eV": -4.4, "upper_mark_eV": -0.7}, "P 3p": {"electrons_per_atom": 3.4, "centre_eV": -4.7, "lower_mark_eV": -10.5, "upper_mark_eV": -1.6}}, "shares_within_0.3_eV_of_the_valence_band_top_percent": {"Mo 4d": 56, "Fe 3d": 21, "P 3p": 18, "the rest": 6}, "shares_within_0.3_eV_of_the_conduction_band_bottom_percent": {"P 3p": 48, "Fe 3d": 17, "Mo 4d": 14, "the rest": 21}, "shares_of_the_highest_filled_state_percent": {"Mo 4d": 62, "Fe 3d": 19, "P 3p": 15, "the rest": 4}, "shares_of_the_lowest_empty_state_percent": {"P 3p": 50, "Fe 3d": 15, "Mo 4d": 12, "the rest": 22}}, "structure": {"cell": {"a": 13.734, "b": 5.676, "c": 11.102}, "sites": [["Mo", "4c", 0, 0.1001, 0.25], ["Fe", "8d", 0.1505, 0.3961, 0.5417], ["P", "8d", 0.0081, 0.2461, 0.6012], ["P", "8d", 0.0872, 0.4381, 0.3559], ["P", "8d", 0.0917, 0.235, 0.0609], ["P", "8d", 0.1686, 0.016, 0.8044], ["P", "8d", 0.1893, 0.3807, 0.7295], ["P", "8d", 0.2025, 0.0315, 0.5002]], "relaxed_in": "r²SCAN", "starting_structure": "a measured one from the Crystallography Open Database"}, "ground_state": {"method": "r²SCAN", "program": "our DFT code", "energy_above_hull_meV_per_atom": 3, "magnetic_order": "none"}, "notes_on_the_results": {"notes": ["The remaining notes are on the crystal's structure and ground state.", "In r²SCAN, a gap as narrow as this crystal's is often half the real one, or less."]}, "run_times": {"this_property": ["Our DFT code, r²SCAN single point with density of states (60 atoms, 45 k-points, 200-point k-mesh for the density of states): 3.0 min on 16 vCPUs (AMD EPYC)."]}}